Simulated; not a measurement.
{"formula": "Au9Zn4", "space_group": "I4/m", "property": "relaxed structure and formation energy", "method": {"name": "r²SCAN", "program": "dft", "known_error": "On alloys and other crystals with few anions or none in our tests, it missed measured formation enthalpies by 0.05 eV per atom and volumes by 1.5% on average. Its competing phases and elements may have used any of our builds. Put on one zero, their energies agreed within 0.13 meV per atom in nine of ten, but about one magnetic run in fifty ended in another state."}, "notes": ["A learned potential took the relaxation's first steps, and DFT finished it. No distortion of lower symmetry was looked for, except any that an order of spins or orbitals brings, so the crystal may be unstable against one.", "The values with spin–orbit coupling rest on a further run, with no atom moved. All the others leave it out.", "The hull is built from a list of measured and predicted phases of these elements, in the same method. Most of those were relaxed by a learned potential and then loosely by DFT, which in a few left the potential's cell as it was.", "In our tests the cohesive energies of 22 transition metals missed by 0.4 eV per atom on average, and a compound carries its elements' errors in proportion.", "The states at the Fermi level are averaged over about 0.1 eV.", "A label such as Au1 counts that element's sites, in the structure's order.", "The formation energy is relative to fcc Au and hcp Zn.", "Our list of phases has no other structure of this formula, so none was compared."], "structure": {"cell": {"a": 10.205, "c": 4.102}, "sites": [["Au", "2a", 0, 0, 0], ["Au", "8h", 0.0918, 0.3827, 0], ["Au", "8h", 0.3099, 0.5694, 0], ["Zn", "8h", 0.1345, 0.7658, 0]], "relaxed_in": "r²SCAN", "before_relaxation": {"source": "a calculated one from the Open Quantum Materials Database", "space_group": "I4/m", "cell": {"a": 10.295, "c": 4.174}, "sites": [["Au", "2a", 0, 0, 0], ["Au", "8h", 0.0932, 0.3839, 0], ["Au", "8h", 0.3106, 0.5723, 0], ["Zn", "8h", 0.1307, 0.7654, 0]]}}, "values": {"formation_energy_eV_per_atom": -0.158, "energy_above_hull_meV_per_atom": 11, "cohesive_energy_eV_per_atom": 2.98, "band_gap_eV": 0.0, "states_at_fermi_level_per_eV_per_atom": 0.27, "unenhanced_sommerfeld_coefficient_mJ_per_K2_per_mol_of_atoms": 0.65, "density_g_per_cm3": 15.82, "volume_Å3_per_atom": 16.43, "magnetic_order": "none", "formation_energy_with_spin_orbit_eV_per_atom": -0.164, "band_gap_with_spin_orbit_eV": 0.0, "states_at_fermi_level_with_spin_orbit_per_eV_per_atom": 0.28, "dimensions_of_bonding": 3, "is_polar": false, "nearest_neighbours_Å": {"Au–Zn": 2.69}, "neighbours": {"Au1": "4 Zn at 2.76 Å and 8 Au at 2.91 Å [cuboctahedron]", "Au2": "4 Zn (2 at 2.72, 1 at 2.76 and 1 at 2.92 Å) and 8 Au at 2.85 to 3.04 Å [cuboctahedron]", "Au3": "5 Zn (1 at 2.69, 2 at 2.71 and 2 at 2.96 Å) and 7 Au at 2.85 to 2.93 Å [cuboctahedron]", "Zn": "10 Au at 2.69 to 2.96 Å and 2 Zn at 3.14 Å [cuboctahedron]"}, "lowest_mixture_of_other_formulas": [{"formula": "Au3Zn", "space_group": "Cmce", "share_of_atoms": 0.538, "formation_energy_eV_per_atom": -0.149, "structure_is_from": "the Materials Project"}, {"formula": "Au5Zn3", "space_group": "Ibam", "share_of_atoms": 0.462, "formation_energy_eV_per_atom": -0.192, "structure_is_from": "the Materials Project"}], "energy_above_that_mixture_meV_per_atom": 11}, "notes_on_the_results": {"notes": ["The relaxed crystal is itself among the listed phases, one from OQMD.", "No lower state came from starting with parallel spins."]}, "run_times": {"relaxation_and_ground_state": ["The learned potential PET-MAD, first guess at the structure, which DFT may not use (13 atoms): 14 s on 4 vCPUs (Intel Xeon).", "r²SCAN single point, 4 runs (13 atoms): from 12 s (160 k-points, light settings) to 23 s (48 k-points, spin-polarised) on 4 vCPUs (Intel Xeon), summing to 68 s.", "r²SCAN single point (13 atoms, 648 k-points): 8 s on 16 vCPUs (AMD EPYC).", "r²SCAN relaxation, 2 runs (13 atoms): 12 s (180 k-points, 6 steps) and 16 s (648 k-points, 5 steps) on 16 vCPUs (AMD EPYC).", "r²SCAN single point with band energies (13 atoms, 320 k-points, bands at 166 k-points): 16 s on 16 vCPUs (AMD EPYC).", "r²SCAN single point with density of states (13 atoms, 81 k-points, 648-point k-mesh for the density of states): 10 s on 16 vCPUs (AMD EPYC).", "r²SCAN+SOC single point with density of states (13 atoms, 81 k-points, 648-point k-mesh for the density of states): 43 s on 16 vCPUs (AMD EPYC).", "Together these used 33 vCPU-minutes."]}}